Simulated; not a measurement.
{"formula": "Ni4Rh2Zn", "space_group": "C2/m", "property": "orbital make-up of the electronic states", "method": {"name": "r²SCAN, with Löwdin's projections of the states", "program": "our DFT code", "known_error": "In our tests on 61 crystals, our DFT code and VASP agreed within 0.05 eV on a centre and 1 point on a share nine times in ten, but another choice of orbitals often changes a share by 10 to 60% of itself, and typically moves a centre by 0.1 eV, or by 0.3 for an early metal's d and 0.7 for a metal's p."}, "notes": ["Our DFT code projects the states on free atoms' orbitals, made orthogonal by Löwdin's method, and our own script averages over energy, so counts and shares are approximate.", "A shell's centre is the mean energy of the middle 80% of its filled states, over all its element's atoms, and its marks are the means around their 10% and 90% points. Its count includes its share of the bonds, so a formally empty shell has one too.", "In our tests against measurement (in arXiv:1505.05245 and arXiv:2007.11150), r²SCAN put the d states of Zn and Cd 1.6 to 3.2 eV too high.", "Energies are from the Fermi level, and states are counted down to −12 eV, or −17 for Zn 3d. A shell may have gaps between its marks, so its centre is a mean and needn't be a level. Weight in a distant band can pull a mark far out, and the centre too.", "Densities of states are of both spins, and are converged to about 5%, except beside narrow peaks and in dips. Those at the Fermi level are averaged over about 0.1 eV, so beside a steep edge they take in its tail.", "The rest of the states lies in shells that aren't named, such as most elements' outer s, or in no orbital, as between the atoms. Most metals' empty p shells aren't projected on, so their neighbours' counts and shares take in part of that weight.", "The remaining notes are on the crystal's structure and ground state.", "r²SCAN can give a metal moments that are too large, or that the real one lacks, and can choose the wrong order."], "caution": "The crystal's structure or ground state is in some doubt; see the notes after the results.", "structure": {"cell": {"a": 8.137, "b": 3.606, "c": 5.75, "beta": 97.76}, "sites": [["Ni", "4i", 0.1439, 0, 0.4302], ["Ni", "4i", 0.2867, 0, 0.8516], ["Rh", "4i", 0.423, 0, 0.2845], ["Zn", "2a", 0, 0, 0]], "relaxed_in": "r²SCAN", "starting_structure": "a calculated one from the Alexandria database"}, "values": {"filled_shells": {"Ni 3d": {"electrons_per_atom": 8.8, "centre_eV": -2.16, "lower_mark_eV": -4.2, "upper_mark_eV": -0.7}, "Rh 4d": {"electrons_per_atom": 8.4, "centre_eV": -2.99, "lower_mark_eV": -5.2, "upper_mark_eV": -0.7}, "Zn 3d": {"electrons_per_atom": 10.0, "centre_eV": -7.37, "lower_mark_eV": -7.5, "upper_mark_eV": -6.5}}, "states_at_the_fermi_level_per_eV_per_atom": 0.8, "mean_states_per_eV_per_atom_in_ranges_from_the_fermi_level": {"−1.5 to 0 eV": 1.57, "−0.3 to 0 eV": 0.81, "0 to 0.3 eV": 0.88, "0 to 1.5 eV": 0.65}, "shares_at_the_fermi_level_percent": {"Ni 3d": 60, "Rh 4d": 29, "the rest": 11}, "states_at_the_fermi_level_per_eV_per_atom_of_its_element": {"Ni 3d": 0.84, "Rh 4d": 0.81, "Zn 3d": 0.021}}, "ground_state": {"method": "r²SCAN", "program": "our DFT code", "energy_above_hull_meV_per_atom": 54, "magnetic_order": "ferromagnetic"}, "notes_on_the_results": {"notes": ["Within 1.5 eV of the Fermi level the density of states, per eV and atom and averaged over about 0.1 eV, is highest (2.24) at −0.90 eV. Within 1.5 eV of the Fermi level it is lowest (0.31) at +1.35 eV.", "The remaining notes are on the crystal's structure and ground state.", "The ground state leaves out spin–orbit coupling, which is strong on Rh, and can change or remove the moments, and with them the order and any gap."]}, "run_times": {"this_property": ["Our DFT code, r²SCAN single point with density of states (7 atoms, 726 k-points, 4,800-point k-mesh for the density of states, spin-polarised): 93 s on 16 vCPUs (AMD EPYC)."]}}